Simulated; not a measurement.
{"formula": "Ca4Fe3CrO10", "space_group": "P2_1/c", "property": "magnetic ordering temperature, exchange couplings and magnons", "method": {"name": "r²SCAN linear response, with a classical Monte Carlo", "program": "The DFT code and UppASD 6.0.2", "known_error": "On insulators it came within a fifth of the measured ordering temperature for 10 of 16 in our first test, but within a quarter for only 3 of 11 in a second, where it gave 0.5 to 5 times the measured one."}, "notes": ["The spins are turned slightly, with all the electrons free to relax, and the energy is mapped on E = −Σ J e·e over pairs of unit vectors, so a positive J favours parallel spins.", "The magnons are from linear spin-wave theory without anisotropy.", "The response is on a k-mesh of 50 points, with 372 empty bands and a smearing of 0.05 eV.", "The response leaves out the U with which the crystal was relaxed.", "The Curie–Weiss temperature is much rougher than an ordering temperature, and can have the wrong sign where couplings compete.", "A coupling's neighbours are the number of such pairs that an atom of its first site has, on average.", "For Cr, Mn, Fe and Ni, r²SCAN's couplings are about 1.1 to 1.7 times too strong (judging by Alaei et al., arXiv:2504.15764). Classical spins order too low, which partly hides that in the temperature.", "An element's sites are numbered as they come in the structure.", "The remaining notes are on the crystal's structure and ground state.", "In our tests on oxides, the gap in r²SCAN with a U missed measured ones by 0.5 eV on average, and was about as often too wide as too narrow.", "r²SCAN+U can choose the wrong magnetic order, or give one to a crystal that really has none."], "structure": {"cell": {"a": 5.587, "b": 5.425, "c": 15.642, "beta": 110.85}, "sites": [["Ca", "4e", 0.0845, 0.0262, 0.6076], ["Ca", "4e", 0.3711, 0.0256, 0.8927], ["Fe", "2a", 0, 0, 0], ["Fe", "4e", 0.3164, 0.5547, 0.7516], ["Cr", "2d", 0.5, 0, 0.5], ["O", "4e", 0.0641, 0.0298, 0.1423], ["O", "4e", 0.2497, 0.7299, 0.0179], ["O", "4e", 0.2874, 0.2319, 0.0178], ["O", "4e", 0.2917, 0.0253, 0.3637], ["O", "4e", 0.3762, 0.5977, 0.2499]], "relaxed_in": "r²SCAN+U (U = 2.5 eV on Fe and 1 eV on Cr)", "starting_structure": "a calculated one from the Materials Project"}, "values": {"neel_temperature_K": 334, "mean_field_temperature_K": 728, "curie_weiss_temperature_K": -698, "model_keeps_the_order": true, "magnon_bandwidth_meV": 95, "fastest_magnon_speed_km_per_s": 26, "slowest_magnon_speed_km_per_s": 10, "mean_spins_with_what_they_induce_μB": {"Fe1": 4.7, "Fe2": 4.73, "Cr": 2.73}, "chief_couplings": [{"pair": "Fe2–Fe2", "distance_Å": 3.41, "neighbours": 2, "spins": "opposed", "J_meV": -76.7}, {"pair": "Fe2–Cr", "distance_Å": 3.66, "neighbours": 1, "spins": "opposed", "J_meV": -18.2}, {"pair": "Fe1–Fe2", "distance_Å": 3.71, "neighbours": 2, "spins": "opposed", "J_meV": -49.0}, {"pair": "Fe1–Cr", "distance_Å": 3.89, "neighbours": 4, "spins": "opposed", "J_meV": -9.2}, {"pair": "Fe1–Fe1", "distance_Å": 7.79, "neighbours": 4, "spins": "parallel", "J_meV": -3.6}]}, "ground_state": {"method": "r²SCAN+U", "program": "dft", "energy_above_hull_meV_per_atom": 9, "magnetic_order": "antiferromagnetic"}, "notes_on_the_results": {"notes": ["In this calculation it is an insulator. The moments on O1 (0.14 μB) and O4 (0.19 μB) count as induced, and not as spins.", "All of one atom's couplings add up to: Fe1 +125, Fe2 +222, Cr +68.4 meV. In such a sum each counts as positive where it favours this order. The model fades them out between 7 and 14 Å, and each sum is of the faded ones, though the chief couplings are given whole. In the model, parallel spins lie 163 meV per spin above this order, with the structure held.", "In the model this order is stable against every small turn, so no spiral, canting or other order lies lower.", "With the same couplings, quantum spins that all had one S would have mean-field and Curie–Weiss temperatures (S + 1)/S times as large as these classical ones. But the model's moments differ in size, and if the real spins do too, no such factor holds."]}, "run_times": {"this_property": ["r²SCAN single point (36 atoms, 32 k-points, spin-polarised, light settings): 19 s on 16 vCPUs (AMD EPYC).", "r²SCAN single point with exchange couplings (36 atoms, 50 k-points, spin-polarised): 21 min on 32 vCPUs (Intel Xeon).", "UppASD, classical Heisenberg Monte Carlo temperature scan with the model's ground state and spin waves (8 spins and 830 couplings per cell, supercells of some thousands of spins): 21 s on 16 vCPUs (AMD EPYC).", "Together these used 11 vCPU-hours."]}}